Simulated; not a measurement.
{"formula": "ZnSiO3", "space_group": "C2/c", "property": "point defect", "of": {"defect": "Cr on Zn's site", "site": ["Zn", "4e", 0, 0.766, 0.25]}, "method": {"name": "HSE06 supercell at one k-point, with the atoms held where r²SCAN left them after a search in PBEsol, and corrected for its size", "program": "VASP 6.6.1, with our DFT code for the band gap and the permittivities, and pydefect 0.10.1 for the correction", "known_error": "Twelve levels of V to Ni in five semiconductors, none an oxide or halide, lay 0.2 eV too near the valence band on average and up to 0.75."}, "notes": ["Only the nearest neighbours are listed, so longer bonds may be left out.", "The remaining notes are on the crystal's structure and ground state.", "The measured crystal that matches it was made under high pressure, and may be only metastable at normal pressure.", "The gap in r²SCAN is typically 20 to 30% too narrow, by our tests."], "caution": "Some of these results are doubtful; see the notes after them.", "structure": {"cell": {"a": 9.8, "b": 9.204, "c": 5.294, "beta": 111.72}, "sites": [["Zn", "4e", 0, 0.109, 0.25], ["Zn", "4e", 0, 0.766, 0.25], ["Si", "8f", 0.1976, 0.4154, 0.2334], ["O", "8f", 0.1207, 0.2606, 0.1253], ["O", "8f", 0.1231, 0.0865, 0.644], ["O", "8f", 0.1448, 0.4735, 0.4737]], "relaxed_in": "r²SCAN", "starting_structure": "a measured one from the Crystallography Open Database"}, "values": {"host_band_gap_eV": 5.54, "stable_charges": [2, 1, 0], "transition_levels": [{"charges": "+2/+1", "above_valence_band_eV": 0.71, "below_conduction_band_eV": 4.83}, {"charges": "+1/0", "above_valence_band_eV": 3.07, "below_conduction_band_eV": 2.47}]}, "ground_state": {"method": "r²SCAN", "program": "our DFT code", "energy_above_hull_meV_per_atom": 28, "magnetic_order": "none"}, "notes_on_the_results": {"notes": ["Charges from +4 to −2 were calculated, in a supercell of 80 atoms whose images lie 9.8 Å apart. There, at one mean-value k-point, away from Γ, VASP relaxed 47 defect structures with PBEsol, and then, with r²SCAN, the best at each charge that the defect held. A relaxation stops, often at its first step in the second functional, once it is predicted to gain under 4 meV more in the first or 8 meV in the second, and that gain is counted. One that runs out of steps may have up to 50 meV left. The size correction (after Kumagai and Oba) uses a static permittivity of 6.1 to 9.9 by axis. Of two sites it is on the one that is lowest at a charge of +4, by 0.22 eV in PBEsol. Its other charges were started only there, and on another site its levels may differ.", "VASP then ran HSE06 on five of the defect's structures and on the perfect cell, with the atoms held. Those are the states that were stable in r²SCAN or might become so, and the hybrid hasn't tested any other charge. The valence-band top is the perfect cell's highest level, moved by r²SCAN's step from its k-point to the true top, and the gap of 5.5 eV is HSE06's by our DFT code.", "As the Fermi level rises through the gap, the defect's charge goes from +2 to +1, then 0. (+2/+1) lies 0.71 eV above the valence-band top and 4.83 eV below the conduction-band bottom. (+1/0) lies 3.07 eV above the valence-band top and 2.47 eV below the conduction-band bottom. No negative state was found to be stable in the gap.", "Counting from the valence-band top, the study from r²SCAN's energies, in the same gap, has (+3/+2) at 0.13 eV; (+2/+1) at 1.12 eV; (+1/0) at 3.36 eV.", "At a charge of +2, with two unpaired electrons and 98% of the atoms' spin on one Cr, it has 4 O at 1.75 to 1.81 Å, where Zn had 4 O at 1.91 to 2.03 Å. At a charge of +1, with three unpaired electrons and 97% of the atoms' spin on one Cr, it has 4 O at 1.90 to 1.93 Å, where Zn had 4 O at 1.91 to 2.03 Å. At a charge of 0, with four unpaired electrons and 99% of the atoms' spin on one Cr, it has 4 O at 1.99 to 2.16 Å, where Zn had 4 O at 1.91 to 2.03 Å, and lies 0.3 Å off the site.", "At a charge of +2, 0 and −2 at least one starting structure didn't settle, or rearranged the whole cell, and is left out. Where Cr has a partly filled d or f shell, its levels are less sure, since its structures and spins are r²SCAN's, and a hybrid too can misplace such a shell.", "HSE06 often makes so wide a gap too narrow, by a few tenths of an eV or, in the widest, by over 2 eV, so levels may lie further from one edge or both than is given, and one just inside the true gap may be missed."]}, "run_times": {"this_property": ["Our DFT code, r²SCAN single point (20 atoms, 45 k-points): 14 s on 4 vCPUs (Intel Xeon Platinum 8259CL).", "Our DFT code, HSE06 single point with band energies (20 atoms, 24 k-points, bands at 1 k-point): 40 s on 16 vCPUs (AMD EPYC).", "Our DFT code, r²SCAN single point with band energies (20 atoms, 90 k-points, bands at 4 k-points): 15 s on 4 vCPUs (AMD EPYC).", "Our DFT code, r²SCAN DFPT Γ-point phonons, permittivity and Born charges with their ground state (20 atoms, 45 k-points, further k-points of its own for the field's response): 4 s on one H100 GPU.", "pydefect, finite-size charge corrections, 42 runs: 2 to 3 s each on 4 vCPUs, summing to 99 s.", "Its runs, timed or not, include those on the perfect crystal, and the semilocal search for the defect's structures."]}}